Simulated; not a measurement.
{"formula": "LaYSb", "space_group": "P4/nmm", "property": "a calculation that gave no result", "of": {"calculation": "magnetocrystalline anisotropy", "settings": {"functional": "r2SCAN", "self-consistent": false}}, "method": {"name": "magnetocrystalline anisotropy, for the crystal as relaxed in r²SCAN+rVV10", "program": "dft"}, "caution": "The crystal's structure or ground state is in some doubt; see the notes after the results.", "structure": {"origin_choice": 2, "cell": {"a": 4.583, "c": 8.878}, "sites": [["La", "2c", 0.25, 0.25, 0.3559], ["Y", "2a", 0.75, 0.25, 0], ["Sb", "2c", 0.25, 0.25, 0.7392]], "relaxed_in": "r²SCAN+rVV10", "starting_structure": "a calculated one from the Alexandria database"}, "ground_state": {"method": "r²SCAN+rVV10", "program": "dft", "energy_above_hull_meV_per_atom": 4, "magnetic_order": "ferrimagnetic", "kind_of_order_is_decided_in_this_method": false}, "notes_on_the_results": {"notes": ["The anisotropy is not settled, since the spins' response to spin–orbit coupling could not be solved.", "The remaining notes are on the crystal's structure and ground state.", "The magnetic order is undecided, since the lowest states are too close to rank with confidence. DFT often gives a metal weak moments that the real one lacks, so this one's may not be real."]}, "run_times": {"this_calculation": ["r²SCAN single point with force-theorem magnetic anisotropy, stopped by an error (6 atoms, 216 k-points, spin-polarised): 21 s on 16 vCPUs (AMD EPYC)."]}}